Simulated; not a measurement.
{"formula": "Tl2AgHgCl6", "space_group": "C2/m", "property": "electric field gradients and quadrupole couplings", "method": {"name": "r²SCAN+rVV10", "program": "dft", "known_error": "These runs use the DFT code's usual PAW data, as the ground state did."}, "notes": ["The gradients are for atoms at rest. Vzz is the tensor's principal value of largest size. A coupling is the size of eQVzz/h, for the isotope's tabulated quadrupole moment Q (Stone, IAEA, INDC(NDS)-0833, 2021). A site's number counts its element's sites in the structure's order.", "Spin–orbit coupling is left out, which can move the gradients at and beside Tl and Hg. In our tests it moved some heavy elements' by next to nothing, and Bi's in Bi₂Se₃ by over half.", "We haven't compared a gradient at Tl and Hg with measurement, so the known error doesn't cover it.", "The gradients are those of the magnetic state, whose order, uneven filling of the orbitals or slight distortion can give a site a gradient or an asymmetry that the structure's symmetry forbids. Where it makes a site's atoms differ, the largest is given. An NQR line leaves out the hyperfine field of that order, which would split it.", "The remaining notes are on the crystal's structure and ground state.", "Without a U, the gap in r²SCAN+rVV10 of a compound with moments on an open d shell can be several times too narrow.", "r²SCAN+rVV10 can choose the wrong magnetic order, or give one to a crystal that really has none."], "values": {"sites": {"Tl": {"Vzz_1e21_V_per_m2": -3.16, "asymmetry": 0.11}, "Ag": {"Vzz_1e21_V_per_m2": -2.36, "asymmetry": 0.27}, "Hg": {"Vzz_1e21_V_per_m2": -43.5, "asymmetry": 0.2, "Vzz_axis": "towards a neighbouring Cl", "isotope": "201Hg", "quadrupole_coupling_size_MHz": 407, "highest_NQR_line_MHz": 205}, "Cl1": {"Vzz_1e21_V_per_m2": 20.9, "asymmetry": 0.04, "isotope": "35Cl", "quadrupole_coupling_size_MHz": 41.3, "highest_NQR_line_MHz": 20.6}, "Cl2": {"Vzz_1e21_V_per_m2": 14.4, "asymmetry": 0.05, "isotope": "35Cl", "quadrupole_coupling_size_MHz": 28.5, "highest_NQR_line_MHz": 14.3}}}, "structure": {"cell": {"a": 11.754, "b": 7.065, "c": 7.778, "beta": 121.5}, "sites": [["Tl", "4i", 0.275, 0, 0.7897], ["Ag", "2a", 0, 0, 0], ["Hg", "2d", 0, 0.5, 0.5], ["Cl", "4i", 0.267, 0, 0.3614], ["Cl", "8j", 0.0498, 0.2439, 0.8238]], "relaxed_in": "r²SCAN+rVV10", "starting_structure": "a calculated one from the Alexandria database"}, "ground_state": {"method": "r²SCAN+rVV10", "program": "dft", "energy_above_hull_meV_per_atom": 42, "magnetic_order": "antiferromagnetic"}, "notes_on_the_results": {"notes": ["The remaining notes are on the crystal's structure and ground state.", "The crystal's relaxation began in space group P2_1/c with 20 atoms in the primitive cell, and ended within 0.03 Å of the higher symmetry of space group C2/m."]}, "run_times": {"this_property": ["r²SCAN+rVV10 single point with electric field gradients (40 atoms, 100 k-points, spin-polarised): 1.7 min on 16 vCPUs (Intel Xeon)."]}}